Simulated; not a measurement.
{"material": "amorphous Hf₇₁Al₂₂Ti₇ oxide", "family": "amorphous high-κ oxides", "design": {"base": "Hf", "second": "Al", "second_percent": 22, "third": "Ti", "third_percent": 7, "fourth": null, "fourth_percent": 0, "nitrogen": 0}, "nominal_atomic_percent": {"Al": 7.61, "Hf": 24.57, "O": 65.4, "Ti": 2.42}, "method": "One cell of this glass, which learned potentials quenched from the melt and DFT then relaxed. One cell's values scatter about the glass's. Springs kept the hot anions from pairing. So fast a quench leaves more disorder than a real glass has, and the composition may really crystallise or unmix. VASP then calculated the cells in r²SCAN+rVV10 at one k-point, without spin. A cell counts as relaxed if no force is over 0.15 eV/Å. A learned potential proposes how the ions follow a strain or a field, and directions in which it slides are pinned. That can leave one cell's modulus a fifth too high. The moduli are Voigt's averages, an upper bound. Neighbours are counted within 1.32 times the cation's usual distance to its three nearest anions, and their means are over the cations. The mean bond length averages each kind of bond's median. The formation energy is from the elements' crystals and molecules, whose runs had their own cutoff and k-meshes, with no correction. The electrons' responses are plain r²SCAN's. The spectrum is of independent electrons on a finer mesh, with the empty bands raised by HSE06's shift. Tauc's line is fitted where α is 30,000 to 200,000 per cm, and no gap is given where it ends well below the cells' lowest transitions. The index is at 633 nm, from ε∞ in a finite field, with that spectrum's dispersion.", "check_against_measurements": {"summary": "Against measurements on dense films and bulk glasses of oxides and oxynitrides, this method's mean error, and its root-mean-square error in a change, were: density 1% low and 5% (45 cases); Young's modulus 18% low and 21% (29 cases); index 1% high and 3% (34 cases); dielectric constant κ 3% low and 37% (76 cases); Tauc gap 13% low and 23% (31 cases, and 1 with no value). Over amorphous materials of all sorts, they were 1% high and 2% for 50 bond lengths, and 1% high and 13% for 53 coordination numbers. No formation energy or thermal conductivity was compared.", "properties": {"density": {"bar": "met", "least_change_taken_as_resolved": "12%"}, "Young's modulus": {"bar": "missed, with an error in a change of 21% (23% among films), against a bar of 11% and 64% for predicting no change", "least_change_taken_as_resolved": "26%"}, "refractive index": {"bar": "missed, with an error in a change of 4.1% among films, against a bar of 3.5% and 19% for predicting no change", "least_change_taken_as_resolved": "7%"}, "dielectric constant κ": {"bar": "missed, with an error in a change of 37% (45% among films), against a bar of 15% and 90% for predicting no change", "least_change_taken_as_resolved": "57%"}, "Tauc gap": {"bar": "missed, with an error in a change of 23%, against a bar of 9% and 39% for predicting no change", "least_change_taken_as_resolved": "26%"}, "mean bond length": {"bar": "missed, with an error in a change of 2.7% among films, against a bar of 2% and 22% for predicting no change", "least_change_taken_as_resolved": "4%"}, "mean coordination number": {"bar": "missed, with an error in a change of 13% (15% among films), against a bar of 10% and 69% for predicting no change", "least_change_taken_as_resolved": "17%"}}}, "atoms_in_the_cell": {"Al": 8, "Hf": 25, "O": 68, "Ti": 3}, "density_g_per_cm3": 7.842, "youngs_modulus_gpa": 143.421, "mean_coordination": 6.056, "mean_bond_length_angstrom": 2.051, "formation_energy_ev_per_atom": -3.588, "static_dielectric_constant": 16.893, "refractive_index": 2.039, "tauc_gap_ev": 3.908, "bulk_modulus_gpa": 120.029, "shear_modulus_gpa": 55.126, "electronic_dielectric_constant": 4.034, "hse06_gap_between_levels_at_gamma_ev": 4.46, "failures": [], "structure_from_the_learned_potential": {"cubic_cell_side_angstrom": 10.794, "positions_angstrom": {"Al": [[4.012, 7.309, 9.584], [0.213, 2.573, 6.394], [6.141, 8.48, 10.734], [4.345, 5.519, 1.18], [8.631, 10.457, 10.44], [10.133, 8.345, 4.573], [1.737, 8.099, 6.17], [8.995, 2.324, 0.947]], "Hf": [[10.624, 10.081, 2.307], [7.101, 7.827, 5.524], [2.125, 7.48, 1.266], [8.375, 6.801, 8.821], [5.169, 4.347, 8.659], [9.744, 4.016, 8.686], [5.88, 2.245, 3.861], [10.22, 5.376, 5.486], [4.165, 10.711, 2.031], [5.971, 2.137, 0.32], [4.389, 10.553, 5.666], [7.083, 5.308, 0.382], [3.45, 1.347, 9.005], [0.858, 8.823, 9.173], [1.25, 4.358, 0.333], [8.958, 1.718, 4.038], [1.539, 0.323, 5.035], [7.268, 5.51, 3.522], [0.424, 1.279, 9.84], [3.898, 5.785, 4.458], [2.129, 5.328, 7.781], [9.574, 7.341, 0.987], [0.778, 3.187, 3.406], [6.737, 1.869, 7.213], [7.275, 9.999, 2.696]], "O": [[3.356, 6.277, 2.547], [10.759, 2.201, 8.121], [7.796, 0.011, 7.54], [1.72, 7.339, 7.828], [9.735, 2.912, 2.485], [5.18, 4.187, 0.052], [5.788, 9.589, 1.309], [8.435, 5.893, 1.946], [7.352, 7.97, 7.575], [9.208, 5.631, 7.474], [2.961, 4.757, 6.004], [8.124, 2.973, 8.073], [5.18, 0.219, 7.736], [2.63, 9.657, 6.075], [1.948, 3.402, 1.911], [7.166, 8.273, 3.601], [5.07, 1.656, 5.634], [2.984, 1.237, 6.847], [0.255, 7.219, 5.572], [2.991, 7.229, 5.294], [4.325, 0.704, 0.006], [0.685, 9.47, 4.234], [10.24, 3.057, 10.573], [8.544, 6.362, 4.903], [5.838, 6.284, 4.902], [4.37, 3.652, 4.328], [3.287, 3.434, 8.105], [1.629, 2.483, 5.235], [3.976, 5.985, 8.46], [7.583, 7.359, 0.03], [7.483, 1.544, 5.359], [0.476, 4.317, 6.903], [0.607, 5.059, 3.961], [3.192, 0.406, 3.942], [2.863, 9.238, 1.952], [0.839, 4.912, 9.235], [4.998, 6.994, 0.267], [0.466, 1.045, 3.36], [7.352, 3.632, 3.911], [4.957, 1.954, 2.076], [9.077, 10.496, 3.562], [2.851, 5.564, 0.203], [7.813, 1.192, 10.775], [0.322, 9.317, 7.229], [5.687, 9.112, 6.127], [7.555, 3.428, 0.81], [2.519, 8.022, 10.159], [10.36, 0.824, 5.954], [1.877, 10.713, 9.27], [0.479, 6.142, 1.102], [9.872, 3.231, 5.148], [8.735, 9.463, 1.162], [0.506, 8.799, 0.755], [8.973, 5.295, 10.152], [8.93, 9.029, 5.731], [7.214, 9.623, 9.749], [10.0, 8.045, 2.853], [5.563, 10.671, 3.711], [9.94, 10.433, 9.164], [9.976, 7.751, 9.631], [10.209, 0.722, 0.781], [5.487, 2.308, 9.12], [5.828, 5.382, 2.157], [7.472, 1.352, 2.627], [5.105, 8.608, 9.174], [6.681, 5.569, 9.107], [5.58, 3.647, 6.86], [2.079, 2.391, 10.136]], "Ti": [[6.337, 9.58, 8.074], [9.571, 10.286, 7.01], [3.682, 2.987, 6.116]]}}, "structure_relaxed_by_dft": {"cubic_cell_side_angstrom": 10.776, "positions_angstrom": {"Al": [[3.993, 7.287, 9.571], [0.213, 2.578, 6.384], [6.124, 8.467, 10.712], [4.325, 5.515, 1.18], [8.618, 10.433, 10.425], [10.114, 8.316, 4.565], [1.724, 8.099, 6.163], [8.973, 2.313, 0.962]], "Hf": [[10.643, 10.052, 2.312], [7.084, 7.8, 5.512], [2.095, 7.472, 1.268], [8.36, 6.787, 8.798], [5.16, 4.334, 8.656], [9.728, 4.011, 8.671], [5.881, 2.234, 3.86], [10.196, 5.362, 5.473], [4.149, 10.697, 2.04], [5.961, 2.128, 0.32], [4.391, 10.531, 5.654], [7.067, 5.299, 0.382], [3.431, 1.339, 8.998], [0.862, 8.81, 9.162], [1.243, 4.35, 0.327], [8.958, 1.71, 4.034], [1.542, 0.32, 5.059], [7.25, 5.489, 3.513], [0.409, 1.279, 9.832], [3.885, 5.779, 4.442], [2.129, 5.325, 7.761], [9.548, 7.33, 0.964], [0.793, 3.178, 3.403], [6.719, 1.858, 7.202], [7.271, 9.986, 2.679]], "O": [[3.338, 6.291, 2.538], [10.749, 2.196, 8.104], [7.778, 0.017, 7.537], [1.72, 7.339, 7.825], [9.739, 2.908, 2.48], [5.163, 4.174, 0.053], [5.76, 9.564, 1.311], [8.405, 5.896, 1.94], [7.362, 7.965, 7.553], [9.178, 5.608, 7.45], [2.954, 4.746, 5.98], [8.11, 2.963, 8.053], [5.163, 0.215, 7.718], [2.643, 9.639, 6.088], [1.966, 3.417, 1.911], [7.168, 8.267, 3.598], [5.059, 1.655, 5.629], [2.982, 1.24, 6.83], [0.249, 7.199, 5.587], [2.979, 7.219, 5.289], [4.302, 0.705, 0.009], [0.689, 9.444, 4.264], [10.215, 3.05, 10.558], [8.531, 6.351, 4.881], [5.823, 6.274, 4.891], [4.372, 3.648, 4.317], [3.276, 3.431, 8.093], [1.632, 2.483, 5.238], [3.972, 5.971, 8.441], [7.564, 7.347, 0.016], [7.467, 1.536, 5.345], [0.475, 4.314, 6.894], [0.628, 5.056, 3.956], [3.19, 0.4, 3.946], [2.777, 9.274, 1.948], [0.843, 4.899, 9.215], [4.992, 6.976, 0.264], [0.49, 1.038, 3.36], [7.363, 3.611, 3.901], [4.954, 1.934, 2.076], [9.076, 10.468, 3.547], [2.844, 5.564, 0.192], [7.802, 1.187, 10.754], [0.332, 9.319, 7.204], [5.693, 9.101, 6.121], [7.54, 3.42, 0.807], [2.515, 8.018, 10.15], [10.329, 0.831, 5.934], [1.869, 10.703, 9.247], [0.474, 6.135, 1.085], [9.863, 3.23, 5.134], [8.716, 9.431, 1.155], [0.487, 8.787, 0.719], [8.964, 5.294, 10.139], [8.915, 9.018, 5.717], [7.193, 9.611, 9.738], [10.021, 8.025, 2.839], [5.569, 10.664, 3.713], [9.921, 10.415, 9.151], [9.959, 7.736, 9.595], [10.185, 0.713, 0.794], [5.486, 2.288, 9.103], [5.801, 5.367, 2.162], [7.479, 1.35, 2.606], [5.094, 8.581, 9.151], [6.675, 5.549, 9.085], [5.567, 3.64, 6.849], [2.067, 2.393, 10.128]], "Ti": [[6.318, 9.556, 8.055], [9.547, 10.266, 6.997], [3.677, 2.987, 6.109]]}}, "run_times": ["melt and quench on the learned potential PET-MAD-S 1.6 (with VASP's single points, to correct its pressure), 6 runs (96 to 104 atoms): 5,629 to 7,741 s each on 4 vCPUs (AMD EPYC).", "r²SCAN+rVV10 relaxation in VASP, 6 runs (96 to 104 atoms): 406 to 1,064 s each on 16 vCPUs (AMD EPYC, Intel Xeon).", "r²SCAN response to a field in VASP, 4 runs (101 to 104 atoms): 864 to 2,070 s each on 16 vCPUs (AMD EPYC, Intel Xeon).", "r²SCAN+rVV10 force constants in VASP, 4 runs (101 to 104 atoms): 651 to 1,044 s each on 16 vCPUs (AMD EPYC).", "r²SCAN+rVV10 elastic constants in VASP, 5 runs (96 to 104 atoms): 1,457 to 1,765 s each on 16 vCPUs (AMD EPYC).", "HSE06 levels in VASP, 4 runs (101 to 104 atoms): 242 to 286 s each on 16 vCPUs (AMD EPYC, Intel Xeon).", "r²SCAN optical spectrum in VASP, 4 runs (101 to 104 atoms): 586 to 1,066 s each on 16 vCPUs (AMD EPYC, Intel Xeon).", "r²SCAN+rVV10 elastic constants in VASP, with no result: 1,363 s on 16 vCPUs (Intel Xeon)."]}